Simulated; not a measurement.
{"material": "Hf0.5Zr0.5O2 with Lu on 6.25% of the cation sites and compensating vacancies on 1.56% of the O sites, as a (001) film at 0% biaxial strain", "series": ["Hf0.5Zr0.5O2 with 2 X on cation sites and 1 anion vacancy, in a cell of 32 formula units, as a (001) film at 0% strain: the element X changes", "Fluorite oxides with 2 Lu on cation sites and 1 anion vacancy, in a cell of 32 formula units, as a (001) film at 0% strain: the host changes", "Hf0.5Zr0.5O2 with 2 Lu on cation sites and 1 anion vacancy, in a cell of 32 formula units, as a (001) film: the strain changes"], "method": "Plane-wave PAW DFT in our DFT code, with static nuclei, in a neutral periodic cell of 32 formula units, Hf15Zr15Lu2O63. Structures were searched with the learned potential PET-MAD, which also proposed the steps, and relaxed on r²SCAN+rVV10's forces at the k-point (¼, ¼, ¼). Values in r²SCAN, PBEsol and LDA are each relaxed again in that functional, on its own lattice, and HSE06's are single points on the r²SCAN+rVV10 structures. Energies, gaps and charges are taken on four k-points that include Γ, after a search for lower electronic states, which also tries spin in the main method, and in the others if the gap is narrow. A gap is between the last filled and the first empty level there, a defect's included. The smooth cutoff is centred at 570 eV, or 510 eV in HSE06. The film is a bulk cell with no surfaces, whose plane is held at this strain from the same composition's stress-free polar phase (positive is tensile). It can stretch and shear out of that plane. The polar phase's long axis is a, its polar and spacer layers alternate along b, and its polar axis is c. Space groups are those of the pure oxides. Each phase was tested for a plateau by relaxing its atoms further, towards 0.001 eV/Å, and then its cell if they moved, and any fall of over 0.5 meV per formula unit was kept. The cations are in one fixed quasi-random arrangement. Coordinations are Hoppe's effective ones, with their weighted bond lengths. PET-MAD tried each compensating vacancy or guest anion on each site in turn, separately in each stress-free phase. The search for the tetragonal phase leans against forms in which Hf and Zr lose their eighth bond, and of two searches for a sevenfold phase, one that keeps it whole is preferred to one that half collapses. Each rival phase is clamped to the same plane, in the lowest of the orientations that fit it best. The polar phase has the film's named orientation, and is listed again in its own lowest one, which is the fair match for its rivals. Lattices are in the first one's axes. The orientations that are tried follow the pure phase's shape and symmetry, so with dopants or vacancies an untried one can lie lower. The other methods keep the main one's orientations, which needn't be their lowest, as the functionals differ in how far they favour a denser one. A phase that wasn't found may last in an orientation that fits less well. Two cells' levels are lined up by the mean electrostatic potential at their O atoms. There is no vibrational, surface or interface energy.", "known_errors": ["The checks against measurements give mean differences, for r²SCAN+rVV10 unless another method is named. Our marks were set beforehand. A value's is in brackets, and changes between compositions or stresses have to be within 50% of their size, with 80% going the right way.", "The polar phase's lattice constants, against measured ones of HfO2 with Ce, Y or Zr and of ZrO2: 0.6% off on 16 values (mark 1%). This met our marks.", "The HSE06 gap, against a film of Hf0.5Zr0.5O2: 6% too high on 1 value (mark 10%). This met our marks.", "The tetragonal phase's energy over the monoclinic's at 0 K, against the heats of that change in hot HfO2 and ZrO2: 28% too high on 2 values (mark 30%); the change is 98% off. This missed our marks.", "Whether the dopants with which one lab found a high remanent polarisation (Y, La, Sr, Ba, Nd, Sm and Er) favour polar over monoclinic HfO2, at 6.25%, more than those with a low one (Al, Ga, In, Mg, Co and Ni): 42 of 42 pairs go the right way. This met our marks. The order within either group wasn't tested.", "Which way HfO2's phases move with more Y, Sr, Ba, Mg or Ce, against experiment: 5 of 6 go the right way. This met our marks. The wrong one is Mg's.", "Other dopants weren't checked, nor the effects of vacancies or strain.", "VASP's r²SCAN+rVV10 differs by 6% on 23 energies (of 36 meV per formula unit on average).", "In undoped crystals, on 33 energies (of 47 meV per formula unit on average), the differences from the RPA are 6% for r²SCAN+rVV10, 33% for r²SCAN, 13% for PBEsol, 35% for LDA and 50% for HSE06.", "A doped cell's stress-free phases are searched twice, the second time harder. So a lower form may remain.", "Another quasi-random arrangement of the dopants changed 84 energies between phases by 24% on average, and 28 meV per formula unit at most."], "doubts": ["Some of these results are doubtful; see the notes after them."], "energy_over_the_polar_phase_meV_per_formula_unit": {"monoclinic (P2₁/c)": {"r²SCAN+rVV10": -26.0, "r²SCAN": -39.6, "PBEsol": -42.0, "LDA": -31.6, "HSE06": -46.8, "methods_agree_on_the_sign": "yes"}, "antipolar orthorhombic (Pbca)": {"r²SCAN+rVV10": -11.9, "r²SCAN": -8.3, "PBEsol": -9.3, "LDA": -11.2, "HSE06": -6.6, "methods_agree_on_the_sign": "yes"}, "tetragonal (P4₂/nmc)": {"r²SCAN+rVV10": 33.0, "r²SCAN": 34.6, "PBEsol": 31.8, "LDA": 23.5, "HSE06": 32.5, "methods_agree_on_the_sign": "yes"}, "best-oriented polar": {"r²SCAN+rVV10": 0.0, "r²SCAN": 0.0, "PBEsol": 0.0, "LDA": 0.0, "HSE06": 0.0, "methods_agree_on_the_sign": "too close to tell"}}, "lowest_of_these": {"r²SCAN+rVV10": "monoclinic", "r²SCAN": "monoclinic", "PBEsol": "monoclinic", "LDA": "monoclinic", "HSE06": "monoclinic"}, "changes": {"from": "Hf0.5Zr0.5O2 with Lu on 6.25% of the cation sites and compensating vacancies on 1.56% of the O sites, stress-free", "the monoclinic (P2₁/c) phase's energy over that of the polar phase in the film's named orientation, in meV per formula unit": {"r²SCAN+rVV10": 6.6, "r²SCAN": 9.4, "PBEsol": 7.4, "LDA": 6.0, "HSE06": 12.1, "methods_agree_on_the_sign": "yes"}, "the antipolar orthorhombic (Pbca) phase's energy over that of the polar phase in the film's named orientation, in meV per formula unit": {"r²SCAN+rVV10": 1.6, "r²SCAN": 1.8, "PBEsol": 1.5, "LDA": 1.4, "HSE06": 0.7, "methods_agree_on_the_sign": "too close to tell"}, "the tetragonal (P4₂/nmc) phase's energy over that of the polar phase in the film's named orientation, in meV per formula unit": {"r²SCAN+rVV10": 9.0, "r²SCAN": 4.8, "PBEsol": 8.5, "LDA": 15.8, "HSE06": 5.7, "methods_agree_on_the_sign": "yes"}, "the polar phase's gap, in eV": {"r²SCAN+rVV10": 0.01, "r²SCAN": 0.01, "PBEsol": 0.0, "LDA": 0.0, "HSE06": 0.0, "methods_agree_on_the_sign": "too close to tell"}, "the polar phase's last filled and first empty levels, in eV": {"HSE06": [0.0, 0.0]}}, "phases": {"polar orthorhombic (Pca2₁)": {"search": "PET-MAD relaxed 17 starts, of which 17 kept this phase, and r²SCAN+rVV10 refined 1.", "r²SCAN+rVV10": {"a_b_c_A": [5.255, 5.051, 5.086], "angles_deg": [89.7, 89.9, 90.0], "volume_per_cation_site_A3": 33.75, "by_element": {"Lu": {"coordination": 6.3, "bond_A": 2.217, "bader_charge_e": 2.21}, "Hf": {"coordination": 6.7, "bond_A": 2.131, "bader_charge_e": 2.73}, "Zr": {"coordination": 6.6, "bond_A": 2.142, "bader_charge_e": 2.69}, "O": {"coordination": 3.4, "bond_A": 2.139, "bader_charge_e": -1.36}}, "mean_anion_shifts_from_fluorite_A": {"tetragonal_along_a": 0.342, "polar_along_c": 0.272, "antipolar_along_c": 0.268}, "mean_stress_in_the_plane_GPa": 0.0, "rms_shift_from_the_pure_phase_A": 0.08}, "r²SCAN": {"a_b_c_A": [5.272, 5.062, 5.101], "angles_deg": [89.7, 89.9, 90.0]}, "PBEsol": {"a_b_c_A": [5.248, 5.045, 5.079], "angles_deg": [89.7, 89.9, 90.0]}, "LDA": {"a_b_c_A": [5.201, 5.007, 5.037], "angles_deg": [89.7, 89.9, 90.0]}, "gap_eV": {"r²SCAN+rVV10": 3.8, "r²SCAN": 3.88, "PBEsol": 3.4, "LDA": 3.36, "HSE06": 4.93}, "lowest_sites_found": [{"what": "anion vacancy", "bonded_sites": ["Hf", "Lu", "Zr"], "nearest_dopant_A": 2.0}]}, "monoclinic (P2₁/c)": {"search": "PET-MAD relaxed 20 starts, of which 20 kept this phase, and r²SCAN+rVV10 refined 4.", "r²SCAN+rVV10": {"a_b_c_A": [5.255, 5.051, 5.28], "angles_deg": [98.5, 90.1, 90.0], "volume_per_cation_site_A3": 34.65, "by_element": {"Lu": {"coordination": 6.3, "bond_A": 2.2, "bader_charge_e": 2.2}, "Hf": {"coordination": 6.7, "bond_A": 2.125, "bader_charge_e": 2.72}, "Zr": {"coordination": 6.6, "bond_A": 2.137, "bader_charge_e": 2.68}, "O": {"coordination": 3.4, "bond_A": 2.135, "bader_charge_e": -1.35}}, "mean_stress_in_the_plane_GPa": -0.8}, "r²SCAN": {"a_b_c_A": [5.272, 5.062, 5.31], "angles_deg": [98.6, 90.1, 90.0]}, "PBEsol": {"a_b_c_A": [5.248, 5.045, 5.29], "angles_deg": [98.8, 90.0, 90.0]}, "LDA": {"a_b_c_A": [5.201, 5.007, 5.237], "angles_deg": [98.8, 90.0, 90.0]}, "gap_eV": {"r²SCAN+rVV10": 3.87, "r²SCAN": 3.93, "PBEsol": 3.47, "LDA": 3.42, "HSE06": 5.01}, "last_filled_and_first_empty_levels'_shifts_from_the_polar_phase_eV": {"HSE06": [-0.07, 0.01]}, "lowest_sites_found": [{"what": "anion vacancy", "bonded_sites": ["Hf", "Lu", "Zr"], "nearest_dopant_A": 2.0}]}, "antipolar orthorhombic (Pbca)": {"search": "PET-MAD relaxed 18 starts, of which 18 kept this phase, and r²SCAN+rVV10 refined 2.", "r²SCAN+rVV10": {"a_b_c_A": [5.255, 5.051, 5.076], "volume_per_cation_site_A3": 33.68, "by_element": {"Lu": {"coordination": 6.4, "bond_A": 2.22, "bader_charge_e": 2.21}, "Hf": {"coordination": 6.8, "bond_A": 2.136, "bader_charge_e": 2.73}, "Zr": {"coordination": 6.7, "bond_A": 2.149, "bader_charge_e": 2.69}, "O": {"coordination": 3.4, "bond_A": 2.144, "bader_charge_e": -1.36}}, "mean_stress_in_the_plane_GPa": 1.6}, "r²SCAN": {"a_b_c_A": [5.272, 5.062, 5.09]}, "PBEsol": {"a_b_c_A": [5.248, 5.045, 5.07]}, "LDA": {"a_b_c_A": [5.201, 5.007, 5.027]}, "gap_eV": {"r²SCAN+rVV10": 3.89, "r²SCAN": 3.98, "PBEsol": 3.49, "LDA": 3.44, "HSE06": 5.03}, "last_filled_and_first_empty_levels'_shifts_from_the_polar_phase_eV": {"HSE06": [-0.09, 0.02]}, "lowest_sites_found": [{"what": "anion vacancy", "bonded_sites": ["Hf", "Lu", "Zr"], "nearest_dopant_A": 2.0}]}, "tetragonal (P4₂/nmc)": {"search": "PET-MAD relaxed 17 starts, of which 17 kept this phase, and r²SCAN+rVV10 refined 3.", "r²SCAN+rVV10": {"a_b_c_A": [5.255, 5.051, 5.088], "angles_deg": [91.1, 88.9, 90.0], "volume_per_cation_site_A3": 33.75, "by_element": {"Lu": {"coordination": 7.3, "bond_A": 2.28, "bader_charge_e": 2.24}, "Hf": {"coordination": 6.4, "bond_A": 2.124, "bader_charge_e": 2.73}, "Zr": {"coordination": 6.6, "bond_A": 2.15, "bader_charge_e": 2.69}, "O": {"coordination": 3.3, "bond_A": 2.144, "bader_charge_e": -1.36}}, "mean_stress_in_the_plane_GPa": 1.2, "rms_shift_from_the_pure_phase_A": 0.22, "share_of_Hf_and_Zr_with_eight_bonds_of_those_that_vacancies_allow": 0.46}, "r²SCAN": {"a_b_c_A": [5.272, 5.062, 5.104], "angles_deg": [91.1, 88.7, 90.0]}, "PBEsol": {"a_b_c_A": [5.248, 5.045, 5.081], "angles_deg": [91.1, 88.9, 90.0]}, "LDA": {"a_b_c_A": [5.201, 5.007, 5.019], "angles_deg": [90.4, 89.7, 90.0]}, "gap_eV": {"r²SCAN+rVV10": 4.57, "r²SCAN": 4.57, "PBEsol": 4.07, "LDA": 3.99, "HSE06": 5.76}, "last_filled_and_first_empty_levels'_shifts_from_the_polar_phase_eV": {"HSE06": [-0.1, 0.73]}, "lowest_sites_found": [{"what": "anion vacancy", "bonded_sites": ["Hf", "Hf", "Zr", "Zr"], "nearest_dopant_A": 4.1}]}, "non-polar orthorhombic (Pbcn)": {"search": "PET-MAD relaxed 2 starts, of which 0 kept this phase, and r²SCAN+rVV10 refined 1.", "not_found": "In r²SCAN+rVV10 it relaxed to a structure nearer to the tetragonal phase. It ended 0.21 Å rms from the pure tetragonal phase, with 0 atoms over 0.7 Å from its sites, and 13% of the way to the antipolar phase. That end lies at +45.2 meV per formula unit from the polar phase."}, "best-oriented polar": {"search": "PET-MAD relaxed 18 starts, of which 18 kept this phase, and r²SCAN+rVV10 refined 2.", "r²SCAN+rVV10": {"a_b_c_A": [5.255, 5.051, 5.086], "angles_deg": [89.7, 89.9, 90.0], "volume_per_cation_site_A3": 33.75, "by_element": {"Lu": {"coordination": 6.3, "bond_A": 2.217, "bader_charge_e": 2.21}, "Hf": {"coordination": 6.7, "bond_A": 2.131, "bader_charge_e": 2.73}, "Zr": {"coordination": 6.6, "bond_A": 2.142, "bader_charge_e": 2.69}, "O": {"coordination": 3.4, "bond_A": 2.139, "bader_charge_e": -1.36}}, "mean_stress_in_the_plane_GPa": 0.0}, "r²SCAN": {"a_b_c_A": [5.272, 5.062, 5.101], "angles_deg": [89.7, 89.9, 90.0]}, "PBEsol": {"a_b_c_A": [5.248, 5.045, 5.079], "angles_deg": [89.7, 89.9, 90.0]}, "LDA": {"a_b_c_A": [5.201, 5.007, 5.037], "angles_deg": [89.7, 89.9, 90.0]}, "gap_eV": {"r²SCAN+rVV10": 3.8, "r²SCAN": 3.88, "PBEsol": 3.4, "LDA": 3.36, "HSE06": 4.93}, "last_filled_and_first_empty_levels'_shifts_from_the_polar_phase_eV": {"HSE06": [0.0, 0.0]}}}, "r²SCAN+rVV10_structure_of_the_polar_phase": {"cell_A": [[10.511, 0.0, 0.0], [0.0, 10.101, 0.0], [0.013, 0.057, 10.172]], "fractional_positions": {"Lu": "0.0132 0.0058 0.0019; 0.2304 0.5203 0.2590", "Hf": "0.0159 0.0099 0.4982; 0.9816 0.2406 0.7494; 0.0156 0.5090 0.5032; 0.9835 0.7427 0.2495; 0.2649 0.2419 0.5010; 0.2663 0.7440 0.5020; 0.5012 0.2361 0.2595; 0.4855 0.2412 0.7510; 0.5137 0.5092 0.9975; 0.5136 0.5114 0.4971; 0.4833 0.7417 0.2485; 0.7340 0.0092 0.7521; 0.7663 0.2416 0.9998; 0.7682 0.2418 0.5018; 0.7669 0.7390 0.9971", "Zr": "0.9843 0.2436 0.2489; 0.0154 0.5085 0.0003; 0.9826 0.7416 0.7510; 0.2343 0.0111 0.2523; 0.2321 0.0059 0.7451; 0.2588 0.2328 0.9822; 0.2344 0.5080 0.7486; 0.2643 0.7416 0.9981; 0.5158 0.0078 0.0033; 0.5160 0.0059 0.5028; 0.4853 0.7408 0.7502; 0.7404 0.0066 0.2501; 0.7329 0.5107 0.2495; 0.7329 0.5073 0.7488; 0.7666 0.7426 0.5002", "O": "0.1407 0.1496 0.1257; 0.1177 0.1483 0.3753; 0.1311 0.1457 0.6218; 0.1190 0.1474 0.8671; 0.0755 0.4041 0.1753; 0.1779 0.4092 0.4411; 0.0633 0.4111 0.6844; 0.1862 0.4109 0.9339; 0.1263 0.6551 0.1239; 0.1145 0.6500 0.3790; 0.1347 0.6444 0.6249; 0.1160 0.6404 0.8738; 0.0684 0.9134 0.1953; 0.1868 0.9156 0.4364; 0.0647 0.9099 0.6768; 0.1864 0.9062 0.9221; 0.3847 0.1401 0.1269; 0.3708 0.1102 0.3752; 0.3849 0.1092 0.6245; 0.3675 0.1006 0.8729; 0.4200 0.3521 0.4087; 0.3159 0.3376 0.6795; 0.4282 0.3423 0.9279; 0.3838 0.6057 0.1244; 0.3705 0.6166 0.3798; 0.3833 0.6048 0.6251; 0.3667 0.6063 0.8744; 0.3216 0.8486 0.1745; 0.4334 0.8444 0.4273; 0.3187 0.8400 0.6773; 0.4367 0.8396 0.9307; 0.6382 0.1443 0.1287; 0.6218 0.1434 0.3806; 0.6353 0.1458 0.6289; 0.6138 0.1447 0.8787; 0.5534 0.4079 0.1755; 0.6748 0.4045 0.4252; 0.5635 0.4075 0.6741; 0.6790 0.4076 0.9285; 0.6313 0.6445 0.1246; 0.6153 0.6450 0.3742; 0.6318 0.6424 0.6232; 0.6171 0.6440 0.8748; 0.5659 0.9142 0.1845; 0.6844 0.9101 0.4313; 0.5665 0.9109 0.6820; 0.6826 0.9110 0.9324; 0.8815 0.1125 0.1288; 0.8680 0.1071 0.3780; 0.8837 0.1050 0.6249; 0.8609 0.1108 0.8721; 0.8147 0.3455 0.1771; 0.9290 0.3442 0.4292; 0.8159 0.3404 0.6775; 0.9336 0.3389 0.9295; 0.8817 0.6060 0.1250; 0.8658 0.6060 0.3745; 0.8829 0.6061 0.6252; 0.8638 0.6002 0.8748; 0.8178 0.8402 0.1757; 0.9328 0.8421 0.4293; 0.8138 0.8407 0.6807; 0.9290 0.8311 0.9263"}}, "notes_on_the_results": {"doubts": ["The cell that is listed as tetragonal is so only on average. It has distorted with the cell's own period, and only 46% of the Hf and Zr that could have eight bonds keep them. An undistorted tetragonal phase would lie higher."]}, "run_times": ["one phase's search with PET-MAD, and its r²SCAN+rVV10 relaxations in our DFT code, 10 runs (95 atoms): 679 to 3,521 s each on 4 vCPUs (AMD EPYC).", "tighter r²SCAN+rVV10 relaxations of the phases in our DFT code, 6 runs (95 atoms): 68 to 176 s each on 8 vCPUs (AMD EPYC 9755, Intel Xeon).", "one phase's r²SCAN+rVV10 relaxations in our DFT code as a clamped film, with starts and steps from PET-MAD, 6 runs (95 atoms): 138 to 895 s each on 8 vCPUs (AMD EPYC, AMD EPYC 9755, Intel Xeon).", "r²SCAN+rVV10 single points in our DFT code, with a search for lower electronic states and Bader charges (95 atoms): 2,475 s on 8 vCPUs (AMD EPYC 9755).", "the phases, bands and saddle relaxed again in r²SCAN, in our DFT code, with steps from PET-MAD (95 atoms): 3,188 s on 8 vCPUs (AMD EPYC 9755).", "tighter r²SCAN relaxations of the phases in our DFT code (95 atoms): 357 s on 8 vCPUs (AMD EPYC 9755).", "r²SCAN single points in our DFT code, with a search for lower electronic states (95 atoms): 1,097 s on 8 vCPUs (AMD EPYC 9755).", "the phases, bands and saddle relaxed again in PBEsol, in our DFT code, with steps from PET-MAD (95 atoms): 1,837 s on 8 vCPUs (AMD EPYC 9755).", "tighter PBEsol relaxations of the phases in our DFT code (95 atoms): 222 s on 8 vCPUs (AMD EPYC 9755).", "PBEsol single points in our DFT code, with a search for lower electronic states (95 atoms): 282 s on 8 vCPUs (Intel Xeon 6975P-C).", "the phases, bands and saddle relaxed again in LDA, in our DFT code, with steps from PET-MAD (95 atoms): 1,436 s on 8 vCPUs (AMD EPYC 9755).", "tighter LDA relaxations of the phases in our DFT code (95 atoms): 193 s on 8 vCPUs (AMD EPYC 9755).", "LDA single points in our DFT code, with a search for lower electronic states (95 atoms): 174 s on 8 vCPUs (AMD EPYC 9755).", "HSE06 single points in our DFT code, with a search for lower electronic states (95 atoms): 77 s on one H100."]}